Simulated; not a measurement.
{"film": "Pt", "face": "Pt(111)", "precursor": "Pt(CH3)3Cp", "co_reactants": ["O3"], "abbreviations": {"CpH": "cyclopentadiene, C5H6", "Cp": "cyclopentadienyl, C5H5"}, "about": "A calculated cycle of thermal atomic layer deposition (ALD), in growth on one face of the film itself, so it says nothing of nucleation on another material. Its values are calculated, and use a measurement only where they say so. The precursor and the process may never have been tried, and volatility wasn't calculated. * marks an adsorbed species, (g) a gas and (s) a solid. Formulas show which atoms are joined, and no multiple bonds.", "caveat": "In rev-vdW-DF2's tests of this slab with Cl, CO and an adatom, a finer k-mesh than the energies' moved an energy of adsorption by up to 0.02 eV (1.5%), a wider cell (where the site was the same) by 0.03 eV (1.7%), and more held layers by 0.04 eV (2.7%), where the percentages are of those energies' mean size.", "series": ["Thermal ALD on Pt(111) with O3, in which the metal's precursor changes", "Thermal ALD on Pt(111) from Pt(CH3)3Cp, in which the co-reactant changes", "Thermal ALD from Pt(CH3)3Cp and O3, in which the film or its face changes"], "conditions": "Pt(CH3)3Cp at 10 Pa for 2 s, then O3 at 100 Pa for 10 s, each followed by 5 s in vacuum.", "method": {"slab": "The slab was cut from the crystal at rev-vdW-DF2's lattice (a = 3.954 Å), and is 6.8 Å thick, with its lowest 50% of atoms held.", "dft": "Plane-wave PAW DFT in our DFT code. Each adsorbed fragment and each step was calculated alone on a slab about 11 to 14 Å wide. Learned potentials proposed poses and paths, and rev-vdW-DF2 gave the structures and the adsorbates' harmonic vibrations. r²SCAN+rVV10, optB88-vdW and RPBE are single points on those. optB88-vdW is close kin to rev-vdW-DF2, so their agreement shows little. RPBE has no dispersion, and can leave a molecule unbound on those structures, which acts as a false barrier to its landing, so its kinetics means little for bulky precursors.", "network": "The steps were listed by rule: the loss of each ligand, the scissions of small fragments, chosen transfers of H and of ligands, and the ways to volatile products. A step outside that list may be faster. A metal complex or silane that any of our cycles doses is taken only in the pose in which it lands, even where a step makes it on the face. Some have a form that is lower by 0.2 to about 2 eV, so such a step can be far too slow. A larger ligand breaks down only by the one or two routes that a rough search with the learned potential PET-MAD found easiest, and takes H in one order. That choice matters: for one Ru precursor, adding other cycles' carbon fragments cut the growth 7 to 600 times, and the precursor's own deposition thousands of times.", "rates": "Harmonic transition-state theory, on the adsorbates' own modes less a saddle's lowest, with those under 50 cm⁻¹ raised to that, and ideal gases with their full entropy. There's no tunnelling, and equivalent paths count once. Diffusion and a molecule's landing in its adsorbed state are assumed to have no barrier. An atom joins or leaves a solid, with no barrier, as a bare adatom. On a flat face a lone one usually lies well above the solid, so the last ligand may leave more easily at a real step or island. A metal atom can also do so with one of the face's O, as at a kink, and in a further run with one halogen. Either can give etching, which may or may not be real. Where DFT's layers of a compound film's own elements, or of Al or Zn, gather into islands, atoms also pass straight between those and the solids, which can speed etching as well as growth, though a step's values are a lone adatom's. Other atoms first have to leave theirs.", "simulation": "Our own mean-field rate equations, with 15 sites a nm² and nothing fitted to measurements, ran from the clean face for up to 100 cycles. Residues can go on building up for thousands, so even a growth that isn't marked as still changing may later fall, or stop. By-products never return, one with a metal, Si or B but no C or H leaves no faster than its vapour pressure in that functional allows (where it isn't also a reactant, and the calculated solids and 100 Pa of O2 can make it up; RPBE's is often many powers of ten above the others', and can give false etching), and the face keeps its structure. In a cycle, residues stay on top and block the face, and a solid that their chemical potentials favour is only noted. The precursor was also run by itself, on the steps that all its cycles on this face share, and once more with its metal's carbides, nitrides, oxides and phosphides free to grow and one atomic layer of the film within reach. Any carbon of its own can also become graphite, with no barrier, in a third such run, and in no other. In those three its own O, and its N except on a nitride, are crowded as its other fragments are. No other solid has a surface of its own, so the model can miss the growth of an oxide that ends a real window. The cycles ended sooner only where they repeated exactly, or were very slow to integrate. Any others are marked as still changing if their deposit varied by over 5% plus 0.005 atoms a nm² in the last 30, unless they swing. A swing's mean can depend on the time steps. Bare foreign adatoms that are under 1e-20 a site name no solid, unless the face also holds islands of them, or bare carbon chains.", "crowding": "A fragment's binding weakens as in DFT's layers of it, or of one with the same two or more atoms other than H, and steeply beyond the densest, which a small cell can make too sharp for a large ligand. Any other, and NH3, is raised by the layer's spreading pressure times its van der Waals footprint, and if it's volatile by at most its binding. Any attraction in DFT's layers is left out, unless single atoms gather into islands. A gas with a calculated vapour pressure counts as volatile above 1e-4 Pa, a sharp switch that can itself start or stop the growth. Only this cycle's own layers lend their curves, so another cycle on this face may crowd the same fragment differently. A molecule that may lie on top of the layer takes almost no room, so one that evaporates slowly can pile up past a layer. A metal complex's saddle is raised as its reactants are, and any other by the mean of its two sides. There are no hydrogen bonds between unlike species, so NH3 and H2O are hindered too much. In 5678 of our rev-vdW-DF2 calculations of a fragment or a saddle in a layer of another, made after this rule was chosen, the mean rise was 0.52 eV, and 0.80 eV by this rule, whose mean error was 0.50 eV (77% of the rises' mean size). 40% of those layers were of O, CO, Cl or F, and 75% on pure metals. A full layer can jam, since a step's products need their whole size in it, which can give a false lack of growth. Growth can be very sensitive to those sizes: making one residue 7% smaller cut one cycle's a hundredfold, and giving fragments that differ only in H their own sizes, in place of one, moved some onsets by over 200 K, in several functionals alike. The model also assumes that H crowds only H, that bare metal atoms crowd only each other, that a co-reactant's own O, N, halogen, Si, B, Al or Zn species crowd only each other (but for O beside a halide or oxide precursor), and that all the rest crowd each other. In DFT's layers those groups do crowd each other. The assumption stands in for a real layer's defects and for reactions on top of it, so the groups' amounts can add up to more than a real face holds. One further run has a single group. Where a layer was calculated in two cells, and its lone fragment binds more strongly in the wider one than in the narrower, that gain is left out, as is any smaller repulsion."}, "checks_against_measurements": ["This model missed our pass mark against published processes (70% of each outcome right, and temperatures within 50 K, better than guessing their median and 75% in order). So did an earlier version, whose cases guided its changes. It ran at its own doses, on flat faces, and is fitted to no case, but wasn't built blind to any. Growth counted, self-limited or not, at any temperature that the paper tried, unless one foreign solid stayed favoured. The figures are rev-vdW-DF2's. Its new cases are too few for a pass. Of 6 processes that grew the metal, it grew it in 3, but all of those are just old cases with one more dose. In 6 that grew an oxide or a nitride, it grew no metal, but nothing else either. For 7 precursors, its temperatures of decomposition were a mean 219 K from the published ones (42% of the absolute temperature; +162 K with its sign), or 120 K (23%; +40 K) if their carbon can become graphite, against 85 K for guessing their median. Many of the published ones are only upper bounds, and one is disputed. On the old cases, which are no test of the changes, it grew the metal in 19 of the 24 that did (RPBE in 4, and rev-vdW-DF2 in 2 if every adsorbate crowds every other), and wrongly in 3 of the 11 that didn't. It was off by 78 K (16%; +58 K) in 18 lowest reported temperatures of growth, against 47 K for guessing, and by 267 K (50%; +255 K) in 8 of decomposition, or 126 K (24%; +37 K) with graphite, against 86 K. Temperatures outside 50 to 650 °C count as those ends, and without graphite 9 of the 15 precursors didn't decompose below 650 °C. Most of the processes that grew the metal burn the ligands of Ru, Rh or Ir, and none confirms the model's growth from a chloride, or of a silicide or an aluminide.", "The model also missed our pass mark on published processes for Co, Cu, Ni, Pt, W and four nitrides, with no silicide or aluminide among them. They were listed beforehand, but the model was then changed after runs on closely related cycles, and a few weren't calculated. In rev-vdW-DF2 it grew the metal in 13 of 15 that did (7 if every adsorbate crowds every other, and 4 in RPBE), though two of those were only a Cu precursor's own decomposition. The count stayed at 13 until more of nitrogen's steps were added, which made it 14, but that came after these results had been seen, so the gain is no test. It grew the metal in just 2 of 12 more that had been set aside as poorer tests. It grew a conducting nitride in 2 of 10 that did, and only from 450 °C. Of 28 that gave an oxide, another nitride or nothing, it wrongly grew the conductor in 11 (4 with that crowding), and nothing in 14. With O₂ or O₃ as the only co-reactant, all 12 processes of Co, Cu, Ni and W really gave oxides, but it gave the metal in 7. It was off by a mean 122 K (23% of the absolute temperature; +89 K with its sign) in 11 lowest reported temperatures of growth, most of all on the nitrides, against 79 K for guessing their median. In 11 temperatures of decomposition, many only bounds and none on Cu or Ni, it was off by 264 K (51%; +264 K), or 135 K (26%; +84 K) with graphite, against 66 K. Those figures count as 650 °C the 2 that didn't grow below that, and the 7 that didn't decompose (1 with graphite).", "Against the tabulated enthalpies of 26 whole reactions of 12 precursors (halides, carbonyls and RuO₄), for each molecule of precursor, the mean absolute error was 1.57 eV (47% of the mean size) in rev-vdW-DF2, 1.59 (47%) in r²SCAN+rVV10, 1.94 (57%) in optB88-vdW and 1.76 (52%) in RPBE. Every one was too far uphill in every method, so the methods' spread doesn't show this error. VASP repeated three of them in all but RPBE, and was a further 0.05 to 0.36 eV uphill (2% to 13% of the error). In rev-vdW-DF2, 93 differences between them of over 0.3 eV (5.1 on average) were 15% off, and 95% had the right sign. So rev-vdW-DF2 missed our pass mark (0.5 eV and 15%). For 3 that burn two precursors' ligands, the mean absolute error was 5.53 eV (8.9% of the mean size) in rev-vdW-DF2, 4.46 (7.1%) in r²SCAN+rVV10, 5.67 (9.1%) in optB88-vdW and 4.88 (7.8%) in RPBE. So rev-vdW-DF2 missed our pass mark (the same).", "Against 15 barriers of small molecules on Ru, Rh, Ir and NiAl, derived from measurements (three are those of functionals that match molecular beams, one of them RPBE), the mean absolute error was 0.41 eV (46% of the mean size) in rev-vdW-DF2, 0.50 (55%) in r²SCAN+rVV10, 0.35 (39%) in optB88-vdW and 0.16 (18%) in RPBE. On average rev-vdW-DF2 put the 7 from the gas 0.56 eV (77%) too low, the 5 splittings on the surface 0.29 eV (31%) too low and the 3 recombinations 0.28 eV (22%) too high. In rev-vdW-DF2, 29 differences between them of over 0.2 eV (0.87 on average) were 58% off, and 86% had the right sign. So rev-vdW-DF2 missed our pass mark (0.2 eV and 25%, with differences under 50% off and 85% right in sign). RPBE met it. Trends between faces are barely tested. No measured case had a halogen, a precursor or a large ligand, or was on Mo or a silicide.", "Against 9 binding energies of H, O and small molecules on Ru, Rh and Ir, derived from measurements, the mean absolute error was 0.33 eV (29% of the mean size) in rev-vdW-DF2, 0.49 (43%) in r²SCAN+rVV10, 0.33 (29%) in optB88-vdW and 0.29 (25%) in RPBE. In rev-vdW-DF2, all of them were too strong. RPBE's error is mostly that of NH₃ and two alkanes, which it binds too weakly or not at all. In rev-vdW-DF2, 7 differences between them of over 0.2 eV (0.61 on average) were 25% off, and 100% had the right sign. So rev-vdW-DF2 missed our pass mark (0.2 eV and 25%, with differences under 50% off and 85% right in sign). Trends between faces are barely tested. No measured case had a halogen, a precursor or a large ligand, or was on Mo or a compound."], "this_network": {"fragments": 93, "steps": {"with a saddle": 162, "with no saddle on their lowest proposed path": 4, "with an estimated top": 5, "left out for want of a value": 1}, "layers": 12, "left_out": ["CH3OH* → CH3* + OH*"]}, "how_steps_are_given": "Each functional's list is the reaction energy and the barrier (electronic, in eV), and log10 of the rate constant per second at 200, 300 and 400 °C. All are for the bare face, and count from reactants that lie apart, so crowding changes them. A rate is the constant times each reactant's coverage, and a landing's is for one site at its dose's pressure. The bonds and the prefactor are rev-vdW-DF2's, and the prefactor goes with the electronic barrier at 300 °C. The lists of fastest steps rank only scissions, chosen transfers and desorption, and not additions or most other reverse steps, which may be faster.", "cycle": {"simulation": "rev-vdW-DF2's at 250 °C", "outcome": "self-limited growth", "its last cycle's balance for each Pt atom, to two figures, without traces but with side reactions, which an endless supply of gas can make huge": "Pt(CH3)3Cp(g) + 1e+06 O3(g) → Pt(s) + 0.18 CpH(g) + 6.6 CO2(g) + 0.11 CO(g) + 3 H2(g) + 1.6e+06 O2(g) + 0.36 CH4(g) + 2.7 H2O(g)", "route": "One closed route along that cycle's net flows, for one unit of Pt. Others run beside it, so its net reaction needn't be the balance.", "net": {"reaction": "Pt(CH3)3Cp(g) + 71/4 O3(g) → Pt(s) + 8 CO2(g) + 21/4 H2(g) + 71/4 O2(g) + 7/4 H2O(g)", "electronic energy, and free energy at 200, 300 and 400 °C with each gas at 1 bar, in eV": {"rev-vdW-DF2": [-59.82, -69.24, -71.09, -72.9], "r²SCAN+rVV10": [-67.8, -77.22, -79.06, -80.88], "optB88-vdW": [-60.87, -70.28, -72.13, -73.95], "RPBE": [-62.11, -71.52, -73.37, -75.19]}, "agreement": "The functionals agree on the sign at 300 °C, where they differ by up to 7.97 eV, or 11% of its mean size.", "by_other_methods": {"about": "Enthalpy at 298 K, partly from measurement. The gases and the solid's free atoms are in each method, in Gaussians, with rev-vdW-DF2's vibrations. The atoms condense by their elements' measured enthalpies of sublimation (CRC Handbook, 2000), and a compound forms from its elements in rev-vdW-DF2. It has no spin–orbit coupling, whose lowering of a heavy atom would put deposition further downhill. No rate or simulation uses it. Against the tabulated enthalpies of 12 reductions of gaseous halides and oxides by H₂, the mean absolute error was 0.46 eV (20% of the mean size) in ωB97M-V, 0.55 (23%) in ωB97M(2) and 0.35 (15%) in CCSD(T). So ωB97M-V missed our pass mark (0.5 eV and 15%). On the 26 reactions by which the slabs' methods were checked, the mean absolute error was 0.72 eV (21% of the mean size) in ωB97M-V, 0.85 (25%) in ωB97M(2) and 0.32 (9.4%) in CCSD(T). On the 3 that burn ligands, the mean absolute error was 1.68 eV (2.7% of the mean size) in ωB97M-V, 1.68 (2.7%) in ωB97M(2) and 0.32 (2.1%) in CCSD(T) (on the 1 that gave a value). No scored case had Rh or Ir.", "enthalpy_at_25_°C_eV": {"CCSD(T)": -66.82, "ωB97M-V": -72.38, "ωB97M(2)": -71.41}}}, "doses": [{"dose": "Pt(CH3)3Cp", "sum": "Pt(CH3)3Cp(g) + 2 O* → Pt(s) + 7/4 CCHCHC* + CO2(g) + 21/4 H2(g)", "steps": [{"step": "Pt(CH3)3Cp(g) → Pt(CH3)3(Cp)*", "rev-vdW-DF2": [-1.28, 0.0, 3.7, 3.6, 3.6], "r²SCAN+rVV10": [-1.66, 0.0, 3.7, 3.6, 3.6], "optB88-vdW": [-1.28, 0.0, 3.7, 3.6, 3.6], "RPBE": [0.25, 0.25, -4.5, -3.9, -3.4]}, {"step": "Pt(CH3)3(Cp)* → Pt(CH3)3* + (Cp)*", "note": "Its top isn't a converged saddle, but is held where a learned potential's was.", "rev-vdW-DF2": [-2.43, 0.56, 7.5, 8.5, 9.1], "r²SCAN+rVV10": [-2.7, 0.49, 8.2, 9.1, 9.6], "optB88-vdW": [-2.38, 0.6, 7.0, 8.1, 8.8], "RPBE": [-1.78, 0.92, 3.7, 5.3, 6.4], "log10_prefactor": 13.4}, {"step": "Pt(CH3)3* → Pt(CH3)2* + CH3*", "rev-vdW-DF2": [-0.18, 0.66, 6.1, 7.2, 8.0], "r²SCAN+rVV10": [-0.26, 0.62, 6.6, 7.6, 8.3], "optB88-vdW": [-0.16, 0.71, 5.6, 6.8, 7.7], "RPBE": [-0.17, 0.88, 3.8, 5.3, 6.4], "bonds_at_the_saddle": "Pt–C 2.17 Å", "log10_prefactor": 13.0}, {"step": "Pt(CH3)2* → Pt(CH3)* + CH3*", "note": "Its lowest proposed path had no saddle. Any further barrier is the height of a pose on that path over the lowest one.", "rev-vdW-DF2": [-0.04, 0.41, 8.5, 9.1, 9.6], "r²SCAN+rVV10": [-0.14, 0.34, 9.2, 9.8, 10.2], "optB88-vdW": [-0.01, 0.45, 8.0, 8.8, 9.3], "RPBE": [0.06, 0.61, 6.4, 7.4, 8.2], "log10_prefactor": 12.8}, {"step": "Pt(CH3)* + (Cp)* → Pt(CH3)(Cp)*", "rev-vdW-DF2": [0.18, 0.6, 6.9, 8.0, 8.8], "r²SCAN+rVV10": [0.23, 0.7, 5.7, 7.0, 8.0], "optB88-vdW": [0.15, 0.48, 8.1, 9.0, 9.7], "RPBE": [0.22, 0.55, 7.3, 8.4, 9.1], "bonds_at_the_saddle": "Pt–C 3.06 Å", "log10_prefactor": 13.2}, {"step": "Pt(CH3)(Cp)* → Pt(Cp)* + CH3*", "rev-vdW-DF2": [0.0, 0.59, 6.9, 7.9, 8.6], "r²SCAN+rVV10": [0.13, 0.59, 6.9, 7.9, 8.7], "optB88-vdW": [-0.09, 6.4, 7.5, 8.3], "RPBE": [-0.65, 0.78, 4.8, 6.2, 7.2], "bonds_at_the_saddle": "Pt–C 2.16 Å", "log10_prefactor": 13.1}, {"step": "Pt(Cp)* → Pt* + (Cp)*", "rev-vdW-DF2": [0.04, 0.5, 6.5, 7.3, 7.8], "r²SCAN+rVV10": [-0.16, 0.34, 8.2, 8.7, 9.1], "optB88-vdW": [0.13, 0.61, 5.3, 6.3, 7.0], "RPBE": [0.8, 1.34, -2.4, -0.1, 1.6], "bonds_at_the_saddle": "Pt–C 2.49 Å", "log10_prefactor": 11.7}, {"step": "(Cp)* + O* → cyclo[CH(O)CHCHCHCH]*", "rev-vdW-DF2": [0.2, 1.27, -0.3, 2.1, 3.7], "r²SCAN+rVV10": [0.33, 1.39, -1.7, 1.0, 2.8], "optB88-vdW": [0.17, 1.24, 0.0, 2.3, 3.9], "RPBE": [0.06, 1.3, -0.7, 1.8, 3.5], "bonds_at_the_saddle": "O–C 1.92 Å", "log10_prefactor": 13.2}, {"step": "cyclo[CH(O)CHCHCHCH]* → CHCHCHCHCHO*", "rev-vdW-DF2": [-0.12, 0.86, 5.0, 6.6, 7.6], "r²SCAN+rVV10": [-0.13, 0.92, 4.3, 6.0, 7.1], "optB88-vdW": [-0.18, 0.84, 5.2, 6.7, 7.7], "RPBE": [-0.35, 0.86, 5.0, 6.5, 7.6], "bonds_at_the_saddle": "C–C 2.18 Å", "log10_prefactor": 14.1}, {"step": "CHCHCHCHCHO* → CHCHCHCHCO* + H*", "rev-vdW-DF2": [-0.53, 0.44, 9.1, 9.7, 10.2], "r²SCAN+rVV10": [0.4, 9.6, 10.1, 10.5], "optB88-vdW": [-0.39, 0.57, 7.8, 8.6, 9.2], "RPBE": [-0.37, 0.6, 7.5, 8.4, 9.0], "bonds_at_the_saddle": "C–H 1.45 Å", "log10_prefactor": 13.6}, {"step": "CHCHCHCHCO* → CCHCHCHCO* + H*", "rev-vdW-DF2": [-0.04, 0.58, 8.1, 9.1, 9.7], "r²SCAN+rVV10": [-0.19, 0.48, 9.2, 9.9, 10.5], "optB88-vdW": [0.05, 0.68, 7.1, 8.2, 9.0], "RPBE": [0.02, 0.66, 7.3, 8.3, 9.1], "bonds_at_the_saddle": "C–H 1.49 Å", "log10_prefactor": 14.1}, {"step": "CCHCHCHCO* → CHCHCHC* + CO*", "rev-vdW-DF2": [-0.48, 0.55, 8.4, 9.4, 10.1], "r²SCAN+rVV10": [-0.53, 0.68, 7.1, 8.3, 9.2], "optB88-vdW": [-0.52, 0.42, 9.8, 10.6, 11.1], "RPBE": [-0.6, 0.33, 10.8, 11.4, 11.8], "bonds_at_the_saddle": "C–C 2.06 Å", "log10_prefactor": 14.3}, {"step": "CO* + O* → CO2*", "rev-vdW-DF2": [-0.09, 1.02, 2.1, 4.0, 5.4], "r²SCAN+rVV10": [0.17, 1.14, 0.8, 3.0, 4.5], "optB88-vdW": [-0.21, 0.98, 2.5, 4.4, 5.7], "RPBE": [-0.72, 0.95, 2.9, 4.7, 6.0], "bonds_at_the_saddle": "O–C 1.96 Å", "log10_prefactor": 13.0}, {"step": "CO2* → CO2(g)", "rev-vdW-DF2": [0.17, 0.17, 12.3, 12.5, 12.6], "r²SCAN+rVV10": [0.26, 0.26, 11.4, 11.7, 11.9], "optB88-vdW": [0.23, 0.23, 11.7, 12.0, 12.2], "RPBE": [-0.1, 0.0, 13.0, 13.1, 13.1], "log10_prefactor": 14.0}, {"step": "CH3* → CH2* + H*", "times": "3", "rev-vdW-DF2": [0.09, 0.7, 5.6, 6.7, 7.5], "r²SCAN+rVV10": [-0.02, 0.63, 6.4, 7.3, 8.0], "optB88-vdW": [0.22, 0.83, 4.2, 5.6, 6.5], "RPBE": [0.28, 0.88, 3.7, 5.2, 6.2], "bonds_at_the_saddle": "C–H 1.54 Å", "log10_prefactor": 12.9}, {"step": "CH2* → CH* + H*", "times": "3", "rev-vdW-DF2": [-0.62, 0.18, 12.1, 12.3, 12.4], "r²SCAN+rVV10": [-0.77, 0.08, 13.0, 13.1, 13.1], "optB88-vdW": [-0.5, 0.28, 11.0, 11.3, 11.6], "RPBE": [-0.52, 0.27, 11.2, 11.5, 11.7], "bonds_at_the_saddle": "C–H 1.35 Å", "log10_prefactor": 13.9}, {"step": "CH* → C* + H*", "times": "3/4", "rev-vdW-DF2": [0.46, 1.2, 1.6, 3.6, 5.1], "r²SCAN+rVV10": [0.29, 1.1, 2.6, 4.5, 5.8], "optB88-vdW": [0.55, 1.3, 0.5, 2.8, 4.4], "RPBE": [0.61, 1.36, -0.1, 2.2, 3.9], "bonds_at_the_saddle": "C–H 1.54 Å", "log10_prefactor": 14.2}, {"step": "2 CH* → C2H2*", "times": "3/4", "note": "Its lowest proposed path had no saddle. Any further barrier is the height of a pose on that path over the lowest one.", "rev-vdW-DF2": [0.65, 1.58, -3.9, -0.9, 1.2], "r²SCAN+rVV10": [0.79, 1.68, -5.0, -1.8, 0.4], "optB88-vdW": [0.61, 1.58, -3.9, -0.9, 1.2], "RPBE": [0.66, 1.61, -4.2, -1.2, 0.9], "log10_prefactor": 13.0}, {"step": "C2H2* + C* → CHCHC*", "times": "3/4", "rev-vdW-DF2": [0.11, 1.41, -1.6, 1.0, 2.8], "r²SCAN+rVV10": [0.22, 1.59, -3.5, -0.6, 1.5], "optB88-vdW": [0.08, 1.36, -1.1, 1.4, 3.2], "RPBE": [0.05, 1.35, -0.9, 1.5, 3.3], "bonds_at_the_saddle": "C–C 2.11 Å", "log10_prefactor": 13.4}, {"step": "CHCHC* + CH* → CHCHCHC*", "times": "3/4", "rev-vdW-DF2": [0.14, 1.3, -0.8, 1.6, 3.3], "r²SCAN+rVV10": [0.37, 1.46, -2.4, 0.3, 2.2], "optB88-vdW": [-0.01, 1.34, -1.1, 1.3, 3.1], "RPBE": [-0.04, 1.37, -1.4, 1.1, 2.9], "bonds_at_the_saddle": "C–C 2.03 Å", "log10_prefactor": 13.1}, {"step": "CHCHCHC* → CCHCHC* + H*", "times": "7/4", "rev-vdW-DF2": [-0.17, 0.46, 9.1, 9.7, 10.2], "r²SCAN+rVV10": [-0.39, 0.29, 10.9, 11.2, 11.5], "optB88-vdW": [0.06, 0.71, 6.5, 7.6, 8.4], "RPBE": [0.11, 0.77, 5.8, 7.1, 7.9], "bonds_at_the_saddle": "C–H 1.51 Å", "log10_prefactor": 13.8}, {"step": "2 H* → H2*, with no saddle by assumption", "times": "21/4", "note": "Many starts of H2* fell apart as they relaxed on the learned potential PET-MAD, so the simulation lets it split and rejoin with no saddle, beside any path that has one. DFT didn't test that.", "reaction_energy_eV": {"rev-vdW-DF2": 0.86, "r²SCAN+rVV10": 1.13, "optB88-vdW": 0.69, "RPBE": 0.65}}, {"step": "H2* → H2(g)", "times": "21/4", "rev-vdW-DF2": [0.06, 0.06, 11.6, 11.6, 11.5], "r²SCAN+rVV10": [0.08, 0.08, 11.4, 11.4, 11.3], "optB88-vdW": [0.07, 0.07, 11.5, 11.5, 11.4], "RPBE": [-0.04, 0.0, 12.7, 12.4, 12.3], "log10_prefactor": 12.1}, {"step": "Pt* → Pt(s)", "reaction_energy_eV": {"rev-vdW-DF2": -1.16, "r²SCAN+rVV10": -1.13, "optB88-vdW": -1.11, "RPBE": -1.03}}]}, {"dose": "O3", "sum": "7/4 CCHCHC* + 71/4 O3(g) → 7 CO2(g) + 71/4 O2(g) + 7/4 H2O(g) + 2 O*", "steps": [{"step": "O3(g) → O3*", "times": "71/4", "rev-vdW-DF2": [-1.86, 0.0, 5.1, 5.0, 5.0], "r²SCAN+rVV10": [-2.28, 0.0, 5.1, 5.0, 5.0], "optB88-vdW": [-1.93, 0.0, 5.1, 5.0, 5.0], "RPBE": [-1.02, 0.0, 5.1, 5.0, 5.0]}, {"step": "O3* → O2* + O*, with no saddle by assumption", "times": "71/4", "note": "Many starts of O3* fell apart as they relaxed on the learned potential PET-MAD, so the simulation lets it split and rejoin with no saddle, beside any path that has one. DFT didn't test that.", "reaction_energy_eV": {"rev-vdW-DF2": -1.66, "r²SCAN+rVV10": -1.98, "optB88-vdW": -1.62, "RPBE": -1.3}}, {"step": "CCHCHC* + O* → CCHCHCO*", "times": "7/4", "rev-vdW-DF2": [-0.78, 1.65, -3.8, -0.8, 1.4], "r²SCAN+rVV10": [-0.42, 2.03, -7.9, -4.1, -1.5], "optB88-vdW": [-1.03, 1.51, -2.3, 0.4, 2.4], "RPBE": [-1.4, 1.39, -1.1, 1.5, 3.3], "bonds_at_the_saddle": "C–O 1.97 Å", "log10_prefactor": 13.7}, {"step": "CCHCHCO* → CHCHC* + CO*", "times": "7/4", "rev-vdW-DF2": [-0.48, 0.82, 4.9, 6.4, 7.4], "r²SCAN+rVV10": [-0.74, 0.72, 6.0, 7.2, 8.1], "optB88-vdW": [-0.28, 0.94, 3.6, 5.3, 6.4], "RPBE": [-0.19, 1.04, 2.6, 4.4, 5.7], "bonds_at_the_saddle": "C–C 2.10 Å", "log10_prefactor": 13.6}, {"step": "CHCHC* + O* → CCHCHO*", "times": "7/4", "rev-vdW-DF2": [-0.84, 1.17, 0.9, 3.1, 4.6], "r²SCAN+rVV10": [-0.65, 1.36, -1.1, 1.4, 3.1], "optB88-vdW": [-0.93, 1.13, 1.3, 3.4, 4.8], "RPBE": [-1.1, 1.12, 1.4, 3.5, 4.9], "bonds_at_the_saddle": "C–O 2.51 Å", "log10_prefactor": 13.3}, {"step": "CCHCHO* → CCHCO* + H*", "times": "7/4", "rev-vdW-DF2": [-0.35, 0.56, 8.8, 9.7, 10.3], "r²SCAN+rVV10": [-0.41, 0.59, 8.6, 9.4, 10.1], "optB88-vdW": [-0.26, 8.0, 9.0, 9.7], "RPBE": [-0.38, 0.51, 9.4, 10.2, 10.7], "bonds_at_the_saddle": "C–H 1.50 Å", "log10_prefactor": 14.6}, {"step": "CCHCO* + O* → CCHC(O)O*", "times": "7/4", "rev-vdW-DF2": [-0.3, 0.98, 2.6, 4.4, 5.7], "r²SCAN+rVV10": [-0.18, 1.05, 1.8, 3.8, 5.2], "optB88-vdW": [-0.34, 1.01, 2.3, 4.2, 5.5], "RPBE": [-0.54, 1.08, 1.5, 3.5, 4.9], "bonds_at_the_saddle": "C–O 1.88 Å", "log10_prefactor": 13.0}, {"step": "CCHC(O)O* → CO2* + CHC*", "times": "7/4", "rev-vdW-DF2": [0.2, 1.03, 4.0, 5.9, 7.2], "r²SCAN+rVV10": [0.21, 1.1, 3.3, 5.3, 6.7], "optB88-vdW": [0.19, 0.98, 4.6, 6.3, 7.6], "RPBE": [-0.09, 0.94, 5.0, 6.7, 7.9], "bonds_at_the_saddle": "C–C 2.16 Å", "log10_prefactor": 15.0}, {"step": "CHC* + O* → CHCO*", "times": "7/4", "rev-vdW-DF2": [-1.59, 1.23, -0.4, 1.9, 3.5], "r²SCAN+rVV10": [-1.31, 1.42, -2.4, 0.3, 2.1], "optB88-vdW": [-1.7, 1.2, -0.1, 2.2, 3.8], "RPBE": [-2.02, 1.18, 0.2, 2.4, 3.9], "bonds_at_the_saddle": "C–O 2.05 Å", "log10_prefactor": 12.8}, {"step": "CHCO* → CO* + CH*", "times": "7/4", "rev-vdW-DF2": [-1.0, 0.75, 6.0, 7.4, 8.3], "r²SCAN+rVV10": [-1.16, 0.69, 6.7, 7.9, 8.8], "optB88-vdW": [-0.95, 0.79, 5.6, 7.0, 8.0], "RPBE": [-0.95, 0.76, 5.9, 7.3, 8.2], "bonds_at_the_saddle": "C–C 1.87 Å", "log10_prefactor": 13.9}, {"step": "O2* → O2(g)", "times": "71/4", "rev-vdW-DF2": [0.86, 0.86, 8.1, 9.6, 10.6], "r²SCAN+rVV10": [0.94, 0.94, 7.3, 8.9, 10.1], "optB88-vdW": [0.85, 0.85, 8.3, 9.8, 10.8], "RPBE": [0.02, 0.02, 13.0, 13.1, 13.1], "log10_prefactor": 17.2}, {"step": "CH* + O* → HCO*", "times": "7/4", "rev-vdW-DF2": [-0.27, 1.68, -4.6, -1.5, 0.7], "r²SCAN+rVV10": [0.0, 1.9, -6.9, -3.4, -0.9], "optB88-vdW": [-0.39, 1.69, -4.7, -1.5, 0.7], "RPBE": [-0.67, 1.65, -4.2, -1.2, 1.0], "bonds_at_the_saddle": "C–O 1.88 Å", "log10_prefactor": 13.3}, {"step": "HCO* → CO* + H*", "times": "7/4", "rev-vdW-DF2": [-1.01, 0.27, 10.5, 10.8, 11.0], "r²SCAN+rVV10": [-1.18, 0.26, 10.6, 10.9, 11.1], "optB88-vdW": [-0.87, 0.32, 9.9, 10.3, 10.6], "RPBE": [-0.85, 0.33, 9.9, 10.3, 10.6], "bonds_at_the_saddle": "C–H 1.26 Å", "log10_prefactor": 13.2}, {"step": "CO* + O* → CO2*", "times": "21/4", "values": "as above"}, {"step": "CO2* → CO2(g)", "times": "7", "values": "as above"}, {"step": "H* + O* → OH*", "times": "7/4", "rev-vdW-DF2": [0.03, 1.01, 2.4, 4.3, 5.7], "r²SCAN+rVV10": [0.15, 1.2, 0.3, 2.6, 4.2], "optB88-vdW": [-0.04, 0.97, 2.8, 4.7, 6.0], "RPBE": [-0.11, 0.94, 3.2, 5.0, 6.2], "bonds_at_the_saddle": "O–H 1.64 Å", "log10_prefactor": 13.2}, {"step": "OH* + H* → H2O*", "times": "7/4", "rev-vdW-DF2": [-0.59, 0.3, 9.9, 10.5, 10.9], "r²SCAN+rVV10": [-0.45, 0.45, 8.3, 9.2, 9.8], "optB88-vdW": [-0.66, 0.25, 10.4, 10.9, 11.3], "RPBE": [-0.82, 0.18, 11.2, 11.5, 11.8], "bonds_at_the_saddle": "O–H 1.67 Å", "log10_prefactor": 13.1}, {"step": "H2O* → H2O(g)", "times": "7/4", "rev-vdW-DF2": [0.4, 0.4, 11.0, 11.5, 11.9], "r²SCAN+rVV10": [0.54, 0.54, 9.5, 10.3, 10.8], "optB88-vdW": [0.41, 0.41, 10.9, 11.5, 11.8], "RPBE": [-0.01, 0.0, 13.0, 13.1, 13.1], "log10_prefactor": 15.1}]}]}, "competing_reactions": {"fastest_steps_of_each_reactant_and_ligand": {"Pt(CH3)3(Cp)*": [{"step": "Pt(CH3)3(Cp)* + O* → Pt(CH3)3* + cyclo[CH(O)CHCHCHCH]*", "note": "Its top isn't a converged saddle, but is held where a learned potential's was.", "rev-vdW-DF2": [-2.23, 0.58, 8.0, 9.0, 9.8], "r²SCAN+rVV10": [-2.37, 0.65, 7.2, 8.4, 9.2], "optB88-vdW": [-2.21, 0.54, 8.3, 9.3, 10.0], "RPBE": [-1.72, 0.59, 7.9, 8.9, 9.7], "log10_prefactor": 14.1}, {"step": "Pt(CH3)3(Cp)* → Pt(cyclo[CCHCHCHCH])(CH3)3* + H*", "rev-vdW-DF2": [-1.62, 0.56, 8.0, 8.9, 9.5], "r²SCAN+rVV10": [-1.93, 0.63, 7.3, 8.3, 9.0], "optB88-vdW": [-1.46, 0.52, 8.5, 9.3, 9.8], "RPBE": [-0.66, 0.57, 8.0, 8.8, 9.4], "bonds_at_the_saddle": "C–H 1.51 Å", "log10_prefactor": 13.8}, {"step": "Pt(CH3)3(Cp)* → Pt(CH3)3* + (Cp)*", "values": "as above"}, {"step": "Pt(CH3)3(Cp)* → Pt(CH3)3Cp(g)", "rev-vdW-DF2": [1.28, 1.28, 4.8, 7.1, 8.7], "r²SCAN+rVV10": [1.66, 1.66, 0.8, 3.8, 5.8], "optB88-vdW": [1.28, 1.28, 4.8, 7.1, 8.7], "RPBE": [-0.25, 0.0, 13.0, 13.1, 13.1], "log10_prefactor": 18.4}], "O3*": [{"step": "O3* → O2* + O*", "rev-vdW-DF2": [-1.66, 0.07, 11.7, 11.8, 11.9], "r²SCAN+rVV10": [-1.98, 0.06, 11.8, 11.9, 12.0], "optB88-vdW": [-1.62, 0.09, 11.5, 11.7, 11.8], "RPBE": [-1.3, 0.12, 11.2, 11.4, 11.6], "bonds_at_the_saddle": "O–O 1.45 Å", "log10_prefactor": 12.5}, {"step": "O3* → O3(g)", "rev-vdW-DF2": [1.86, 1.86, -2.6, 0.7, 3.0], "r²SCAN+rVV10": [2.28, 2.28, -7.1, -3.0, -0.1], "optB88-vdW": [1.93, 1.93, -3.4, 0.1, 2.5], "RPBE": [1.02, 1.02, 6.3, 8.1, 9.3], "log10_prefactor": 17.0}], "CH3*": [{"step": "CH3* → CH2* + H*", "values": "as above"}, {"step": "CH3* + O* → CH2* + OH*", "rev-vdW-DF2": [0.12, 1.46, -2.0, 0.5, 2.2], "r²SCAN+rVV10": [0.13, 1.6, -3.4, -0.7, 1.2], "optB88-vdW": [0.19, 1.54, -2.8, -0.2, 1.6], "RPBE": [0.17, 1.55, -2.8, -0.2, 1.6], "bonds_at_the_saddle": "C–H 1.36 Å, H–O 1.22 Å", "log10_prefactor": 13.3}, {"step": "CH3* → CH3(g)", "rev-vdW-DF2": [2.28, 2.28, -7.2, -3.2, -0.5], "r²SCAN+rVV10": [2.24, 2.24, -6.8, -2.9, -0.2], "optB88-vdW": [2.25, 2.25, -6.9, -3.0, -0.3], "RPBE": [1.75, 1.75, -1.6, 1.4, 3.5], "log10_prefactor": 16.8}], "(Cp)*": [{"step": "(Cp)* → cyclo[CCHCHCHCH]* + H*", "rev-vdW-DF2": [0.78, 1.35, 0.6, 2.9, 4.5], "r²SCAN+rVV10": [0.66, 1.3, 1.1, 3.3, 4.9], "optB88-vdW": [0.89, 1.45, -0.5, 2.0, 3.7], "RPBE": [0.88, 1.46, -0.6, 1.9, 3.7], "bonds_at_the_saddle": "C–H 1.68 Å", "log10_prefactor": 14.7}, {"step": "(Cp)* → CHCHCHCHCH*", "rev-vdW-DF2": [0.36, 1.44, -1.4, 1.2, 3.0], "r²SCAN+rVV10": [0.25, 1.44, -1.5, 1.1, 3.0], "optB88-vdW": [0.42, 1.52, -2.2, 0.5, 2.4], "RPBE": [0.45, 1.54, -2.5, 0.3, 2.2], "bonds_at_the_saddle": "C–C 2.06 Å", "log10_prefactor": 13.8}, {"step": "(Cp)* + O* → cyclo[CCHCHCHCH]* + OH*", "rev-vdW-DF2": [0.8, 1.66, -3.0, -0.1, 2.0], "r²SCAN+rVV10": [0.8, 1.81, -4.5, -1.4, 0.8], "optB88-vdW": [0.85, 1.7, -3.3, -0.4, 1.7], "RPBE": [0.78, 1.68, -3.1, -0.2, 1.9], "bonds_at_the_saddle": "C–H 1.47 Å, H–O 1.24 Å", "log10_prefactor": 14.6}]}, "the_precursor_alone": {"about": "One dose and purge of the precursor on the clean face at 400 °C, in rev-vdW-DF2's simulation.", "gases_given_off_less_taken_up_per_nm2": {"H2(g)": 9.4, "Pt(CH3)3Cp(g)": -2.0, "CH4(g)": 0.28}, "left_on_each_nm2": {"CCHCHC*": 3.2, "CCHCHCHC*": 0.57, "C*": 0.14}, "one_of_its_routes": "Pt(CH3)3Cp(g) → Pt(s) + CCHCHCHC* + 3/4 CCHCHC* + 19/4 H2(g)", "steps": [{"step": "Pt(CH3)3Cp(g) → Pt(CH3)3(Cp)*", "values": "as above"}, {"step": "Pt(CH3)3(Cp)* → Pt(cyclo[CCHCHCHCH])(CH3)3* + H*", "values": "as above"}, {"step": "Pt(cyclo[CCHCHCHCH])(CH3)3* → Pt(CH3)3* + cyclo[CCHCHCHCH]*", "rev-vdW-DF2": [-0.04, 0.33, 9.7, 10.3, 10.8], "r²SCAN+rVV10": [-0.11, 0.39, 9.1, 9.8, 10.4], "optB88-vdW": [-0.04, 0.21, 11.0, 11.4, 11.7], "RPBE": [-0.24, 0.08, 12.4, 12.5, 12.7], "bonds_at_the_saddle": "Pt–C 2.79 Å", "log10_prefactor": 13.3}, {"step": "cyclo[CCHCHCHCH]* → CHCHCHCHC*", "rev-vdW-DF2": [-0.52, 1.26, 0.5, 2.8, 4.4], "r²SCAN+rVV10": [-0.66, 1.33, -0.3, 2.1, 3.8], "optB88-vdW": [-0.46, 1.23, 0.7, 3.0, 4.5], "RPBE": [-0.45, 1.21, 1.0, 3.2, 4.7], "bonds_at_the_saddle": "C–C 2.04 Å", "log10_prefactor": 13.8}, {"step": "Pt(CH3)3* → Pt(CH3)2* + CH3*", "values": "as above"}, {"step": "CHCHCHCHC* → CCHCHCHC* + H*", "rev-vdW-DF2": [-0.16, 0.6, 8.5, 9.4, 10.1], "r²SCAN+rVV10": [-0.11, 0.57, 8.8, 9.7, 10.3], "optB88-vdW": [-0.2, 0.63, 8.1, 9.1, 9.9], "RPBE": [-0.37, 0.58, 8.7, 9.6, 10.2], "bonds_at_the_saddle": "C–H 1.43 Å", "log10_prefactor": 14.7}, {"step": "Pt(CH3)2* → Pt(CH3)* + CH3*", "values": "as above"}, {"step": "Pt(CH3)* → Pt* + CH3*", "note": "Its lowest proposed path had no saddle. Any further barrier is the height of a pose on that path over the lowest one.", "rev-vdW-DF2": [0.22, 5.6, 6.7, 7.5], "r²SCAN+rVV10": [0.2, 5.6, 6.8, 7.6], "optB88-vdW": [0.18, 5.6, 6.8, 7.5], "RPBE": [0.38, 0.86, 3.3, 4.8, 5.9], "log10_prefactor": 12.4}, {"step": "CH3* → CH2* + H*", "times": "3", "values": "as above"}, {"step": "CH2* → CH* + H*", "times": "3", "values": "as above"}, {"step": "CH* → C* + H*", "times": "9/4", "values": "as above"}, {"step": "CH* + C* → CHC*", "times": "3/4", "rev-vdW-DF2": [0.85, 1.52, -3.2, -0.4, 1.6], "r²SCAN+rVV10": [1.0, 1.57, -3.8, -0.9, 1.2], "optB88-vdW": [0.84, 1.59, -4.0, -1.1, 1.0], "RPBE": [0.84, 1.65, -4.6, -1.5, 0.6], "bonds_at_the_saddle": "C–C 1.52 Å", "log10_prefactor": 13.0}, {"step": "CHC* + H* → C2H2*", "times": "3/4", "rev-vdW-DF2": [-0.66, 5.6, 6.9, 7.7], "r²SCAN+rVV10": [-0.5, 0.74, 4.6, 6.0, 7.0], "optB88-vdW": [-0.78, 0.61, 5.9, 7.1, 8.0], "RPBE": [-0.79, 0.6, 6.1, 7.2, 8.0], "bonds_at_the_saddle": "C–H 1.58 Å", "log10_prefactor": 12.5}, {"step": "C2H2* + C* → CHCHC*", "times": "3/4", "values": "as above"}, {"step": "CHCHC* + C* → CCHCHC*", "times": "3/4", "rev-vdW-DF2": [-0.48, 1.35, -1.1, 1.4, 3.2], "r²SCAN+rVV10": [-0.31, 1.56, -3.3, -0.5, 1.5], "optB88-vdW": [-0.5, 1.33, -0.9, 1.5, 3.3], "RPBE": [-0.54, 1.31, -0.7, 1.7, 3.4], "bonds_at_the_saddle": "C–C 2.19 Å", "log10_prefactor": 13.3}, {"step": "2 H* → H2*, with no saddle by assumption", "times": "19/4", "values": "as above"}, {"step": "H2* → H2(g)", "times": "19/4", "values": "as above"}, {"step": "Pt* → Pt(s)", "values": "as above"}]}, "by_thermodynamics": {"about": "Each reactant's most favourable overall reaction by itself or with the film, whatever its rate, among the calculated solids and this network's gases, by rev-vdW-DF2's free energy at 300 °C.", "Pt(CH3)3Cp": {"reaction": "Pt(CH3)3Cp(g) → Pt(s) + 9/2 C(s) + 7/2 CH4(g)", "electronic energy, and free energy at 200, 300 and 400 °C with each gas at 1 bar, in eV": {"rev-vdW-DF2": [-4.91, -6.23, -6.48, -6.71], "r²SCAN+rVV10": [-5.05, -6.37, -6.62, -6.85], "optB88-vdW": [-4.97, -6.28, -6.53, -6.77], "RPBE": [-4.32, -5.64, -5.89, -6.12]}, "agreement": "The functionals agree on the sign at 300 °C, where they differ by up to 0.73 eV, or 11% of its mean size."}, "O3": {"reaction": "9/4 Pt(s) + O3(g) → 3/4 Pt3O4(s)", "electronic energy, and free energy at 200, 300 and 400 °C with each gas at 1 bar, in eV": {"rev-vdW-DF2": [-4.14, -3.08, -2.87, -2.67], "r²SCAN+rVV10": [-4.86, -3.79, -3.58, -3.38], "optB88-vdW": [-4.56, -3.5, -3.29, -3.09], "RPBE": [-3.02, -1.95, -1.74, -1.54]}, "agreement": "The functionals agree on the sign at 300 °C, where they differ by up to 1.84 eV, or 64% of its mean size."}}, "decomposition_in_the_gas": {"method": "Single points in Gaussian bases in our DFT code, on PBE0-D3(BJ) structures, for the single steps that a search with the learned potential OrbMol-v2 found likeliest. Saddles have transition-state theory's rates, and bonds that break without one a ceiling, from rejoining at every collision. The rates are for 10 Pa of the vapour in 100 Pa of N2, and are forward ones alone, so less is lost where the products rejoin. Surfaces, chains and routes of several steps aren't counted, and can be far faster. Against 5 measured rates of silanes' and aluminium alkyls' eliminations at high pressure, the rates were off by a mean factor of 18.1 in ωB97M-V, 19.8 in PBE0-D3(BJ) and 86.0 in r²SCAN-D4. As free-energy barriers, in ωB97M-V, 8 differences between them of over 0.2 eV (0.68 on average) were 29% off, and 100% had the right sign. So ωB97M-V missed our pass mark (tenfold, with differences under 50% off and 85% right in sign). No transition metal's rate was checked, nor the slowing at low pressure. These rates aren't in the simulation.", "Pt(CH3)3Cp": {"fastest_at_400_°C": "Pt(CH3)3Cp → Pt(CH3)2Cp + CH3", "doubts": ["The total lacks Pt(CH3)3Cp → Pt(cyclo[CCHCHCHCH])(CH3)2 + CH4, which has no rate but may be faster."], "log10 of a ceiling on the calculated channels' forward rate per second at 200, 300 and 400 °C": {"ωB97M-V": [-4.9, -0.8, 2.1], "PBE0-D3(BJ)": [-4.5, -0.5, 2.4], "r²SCAN-D4": [-3.4, 0.5, 3.2], "ωB97M(2)": [-6.5, -2.1, 1.0], "CCSD(T)": [-6.0, -1.7, 1.3]}}, "O3": {"fastest_at_400_°C": "O3 → O2 + O", "log10 of a ceiling on the calculated channels' forward rate per second at 200, 300 and 400 °C": {"ωB97M-V": [0.5, 1.8, 2.7], "PBE0-D3(BJ)": [0.5, 1.8, 2.7], "r²SCAN-D4": [-1.4, 0.2, 1.4], "ωB97M(2)": [0.3, 1.6, 2.5], "CCSD(T)": [-1.6, 0.1, 1.3]}}}}, "simulated_growth": {"about": "Simulated every 25 °C. Growth is the metal's atoms a nm² in the last cycle, and counts from 0.15. It's unlimited, as in chemical vapour deposition, if it's over 30 or if a dose of the precursor by itself still deposits over a quarter as much after 200 to 1,900 s of it, on the shared steps, which lack any traps or routes that this cycle's add. That deposit may then still be changing, by tenfold or more. What one reactant deposits otherwise is named at about that share, and etching is a net loss of the metal. Such rates assume an endless supply of gas. Self-limited growth needn't be saturated, since the cycle may clear the residues that stop a reactant by itself. A window is where growth is self-limited, the metal's share of the deposit is within 9 at.% of the film's, the precursor doesn't go on depositing with its residues, and no foreign solid is named. One is named only if it's favoured at the end of every dose (in unlimited growth, of the precursor's), among the elements and the incomplete set of compounds, nearly all binary, that were calculated. The face also has to hold over one atom a nm² of each of its foreign elements, even if only in whole ligands, so a solid may be favoured within a window too. Of several, the one that gains most for each of its atoms is named, though another may be more stable. All four functionals put every checked deposition from a halide, a carbonyl or RuO4 too far uphill, by about half of its enthalpy's mean size, so a lack of growth, or etching, may be false even where they agree.", "doubt": "As the precursor lands, a ligand already lets go of much of its hold on the metal, so its binding includes that, and its first barriers aren't those of the whole molecule. Whether a search finds such a form is partly chance, and can make similar precursors' binding differ by over 2 eV. The precursor's carbon has no sink in the model's main runs, so any that stays shuts the face, and limits the growth by assumption. A lack of deposition by the precursor alone, or a window's upper end, is therefore no sign that it's stable. In the other limit, if its carbon can also become graphite with no barrier, which may be too easy, the precursor alone first goes on depositing at 425 °C in rev-vdW-DF2. Only bare C atoms and chains become graphite, so any other fragments can jam the face, and delay that by over 100 K. PtO2 leaves as fast as its vapour pressure in the model allows at 425 to 650 °C in rev-vdW-DF2; 625 to 650 °C in r²SCAN+rVV10; 450 to 650 °C in optB88-vdW; 75 to 300 °C in RPBE. That rate is an upper bound, and the pressure can be several powers of ten off, so any etching, onset or end of growth there is unsure. Up to 400 °C the film is etched as PtO2 in only some functionals (100 to 400 °C in RPBE), so that may be their error. At 100 °C that gas's vapour pressure is about 1e-25 Pa in rev-vdW-DF2, 1e-36 Pa in r²SCAN+rVV10, 1e-27 Pa in optB88-vdW and 1e-5 Pa in RPBE. Near or below the simulated amounts of O*, DFT's layers rebuild the face or react, so their saturation is unsure, and a real face may go on reacting.", "rev-vdW-DF2": {"outcomes": {"50 to 75 °C": "no growth of Pt, with solid PtO2 favoured", "100 to 475 °C": "self-limited growth", "500 to 650 °C": "etching"}, "°C": [100, 150, 200, 250, 300, 350, 400], "Pt in a cycle": [1.1, 1.5, 1.9, 2.5, 2.5, 2.3, 2.2], "Pt from the precursor alone, with no sink for its carbon": [0.0077, 0.011, 0.0077, 0, 0, 0, 0], "Pt from the precursor alone, if its residues can form solids, and its carbon graphite, with no barrier": [0.017, 0.027, 0.0063, 0, 0, 0.014, 0], "C left in broken ligands by its first dose": [4.6, 3.4, 5.6, 12, 15, 16, 16], "at_75_°C_where_the_cycles_give_no_growth": {"left_on_each_nm2": {"O*": 9.0, "CHCCHCHO*": 3.4, "PtO2*": 1.0}, "most_limiting_step": "CHCCHCHO* → CCHCHO* + CH*, in the dose and purge of O3. Its barrier on the bare face is 1.07 eV. Made ten times faster both ways, it raises the growth a few cycles later from 0.061 to 0.85, the most of 46 tried that pile up no residue. Over the last 20 of 200 more cycles the mean growth is 1 with that haste, and 0.061 without."}}, "r²SCAN+rVV10": {"outcomes": {"50 °C": "no growth of Pt, with solid PtO2 favoured", "75 °C": "self-limited growth, with solid PtO2 favoured", "100 to 650 °C": "self-limited growth"}, "°C": [100, 150, 200, 250, 300, 350, 400], "Pt in a cycle": [1.4, 1.5, 2.0, 2.4, 2.6, 2.4, 2.4], "Pt from the precursor alone, with no sink for its carbon": [0.013, 0, 0, 0, 0, 0, 0], "Pt from the precursor alone, if its residues can form solids, and its carbon graphite, with no barrier": [0.028, 0.099, 0.014, 0, 0.026, 0.011, 0], "still_changing_in_the_last_cycle": "75 °C", "C left in broken ligands by its first dose": [3.9, 4.2, 7.0, 13, 16, 16, 17], "at_50_°C_where_the_cycles_give_no_growth": {"left_on_each_nm2": {"O*": 12, "CCHC(O)O*": 4.2, "CHCCHCHO*": 0.38}, "most_limiting_step": "CCHC(O)O* → CO2* + CHC*, in the dose and purge of O3. Its barrier on the bare face is 1.10 eV. Made ten times faster both ways, it raises the growth a few cycles later from 0.039 to 0.62, the most of 41 tried that pile up no residue. Over the last 20 of 200 more cycles the mean growth is 0.11 with that haste, and 0.035 without."}}, "optB88-vdW": {"outcomes": {"50 to 100 °C": "no growth of Pt, with solid PtO2 favoured", "125 to 500 °C": "self-limited growth", "525 to 650 °C": "etching"}, "°C": [100, 150, 200, 250, 300, 350, 400], "Pt in a cycle": [0.078, 1.7, 2.2, 2.7, 3.1, 2.6, 2.4], "Pt from the precursor alone, with no sink for its carbon": [0.011, 0, 0, 0, 0, 0, 0.0087], "Pt from the precursor alone, if its residues can form solids, and its carbon graphite, with no barrier": [0.01, 0, 0.0058, 0.02, 0, 0, 0.0066], "still_changing_in_the_last_cycle": "75 °C", "C left in broken ligands by its first dose": [7.6, 4.7, 8.1, 14, 17, 16, 16], "at_100_°C_where_the_cycles_give_no_growth": {"left_on_each_nm2": {"PtO2*": 3.5, "CHCCHCHO*": 3.4, "O*": 2.8}, "most_limiting_step": "CHCCHCHO* → CCHCHO* + CH*, in the dose and purge of O3. Its barrier on the bare face is 1.13 eV. Made ten times faster both ways, it raises the growth a few cycles later from 0.078 to 1.3, the most of 39 tried that pile up no residue. Over the last 20 of 200 more cycles the mean growth is 1.2 with that haste, and 0.078 without."}}, "RPBE": {"outcomes": {"50 to 75 °C": "no growth of Pt, with solid Pt3O4 favoured", "100 °C": "etching", "125 °C": "etching, with solid Pt3O4 favoured", "150 to 650 °C": "etching"}, "°C": [100, 150, 200, 250, 300, 350, 400], "Pt in a cycle": [-1.2, -260, -21000, -730000, -4600000, -5800000, -6200000], "Pt from the precursor alone, with no sink for its carbon": [0, 0, 0, 0, 0, 0, 0], "Pt from the precursor alone, if its residues can form solids, and its carbon graphite, with no barrier": [0, 0, 0, 0, 0, 0, 0], "C left in broken ligands by its first dose": [0, 0, 0, 0, 0, 0, 0], "at_75_°C_where_the_cycles_give_no_growth": {"left_on_each_nm2": {"PtO2*": 4.5}}}, "rev-vdW-DF2, if every adsorbate crowds every other": {"50 to 150 °C": "no growth of Pt, with solid PtO2 favoured", "175 to 200 °C": "self-limited growth", "225 °C": "no growth of Pt, with solid Pt3O4 favoured", "250 to 475 °C": "self-limited growth", "500 to 650 °C": "etching"}}, "one_simulated_cycle": {"about": "Cycle 3 of rev-vdW-DF2's simulation at 250 °C, on each nm². Only the largest amounts are given.", "doses": [{"dose": "Pt(CH3)3Cp", "gases_given_off_less_taken_up": {"H2(g)": 7.4, "H2O(g)": 2.9, "Pt(CH3)3Cp(g)": -2.5, "CO2(g)": 1.7, "CH4(g)": 0.9, "CpH(g)": 0.46, "CO(g)": 0.27}, "left_after_its_purge": {"CCHCHC*": 2.9, "CCHCHCHC*": 0.38, "C*": 0.27, "CH*": 0.24, "CHCHCCH*": 0.1, "CH2C*": 0.069}}, {"dose": "O3", "gases_given_off_less_taken_up": {"O2(g)": 3800000, "O3(g)": -2600000, "CO2(g)": 15, "H2O(g)": 3.8}, "left_after_its_purge": {"O*": 6.4, "PtO2*": 0.054}}]}, "simulated_window_up_to_400_°C": {"rev-vdW-DF2": "100 to 400 °C", "r²SCAN+rVV10": "100 to 400 °C", "optB88-vdW": "125 to 400 °C", "RPBE": "none", "agreement": "The functionals disagree on whether there is one.", "rev-vdW-DF2, if every adsorbate crowds every other": "175 to 200 and 250 to 400 °C", "rev-vdW-DF2, if the steps whose tops weren't found have no barrier": "100 to 400 °C", "what the precursor's own deposition leaves of each window if its carbon can also become graphite with no barrier": {"rev-vdW-DF2": "100 to 400 °C", "r²SCAN+rVV10": "100 to 400 °C", "optB88-vdW": "125 to 400 °C"}, "caveat": "Within rev-vdW-DF2's window, a long dose of the precursor by itself favours solid C. It might go on decomposing on that solid, which the model can't show, so a real window may end far lower.", "solids_within_a_cycle": "At 250 °C rev-vdW-DF2 favours solid C after Pt(CH3)3Cp, by 0.96 eV an atom; and PtO2 after O3, by 0.72 eV an atom. The model keeps such atoms on top, for another dose to remove, so a real film may be less pure, or that solid.", "self-limited growth, without the window's other conditions": {"rev-vdW-DF2": "100 to 400 °C", "r²SCAN+rVV10": "75 to 400 °C", "optB88-vdW": "125 to 400 °C", "RPBE": "none"}}}